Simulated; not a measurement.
{"material": "amorphous SiO₂/largely crystalline HfO₂ with an oxide layer of 75% Lu and 25% V", "family": "dipole layers between amorphous silica and largely crystalline hafnia", "design": {"dopant": "Lu", "codopant": "V", "share": 25}, "added_cations_1e14_per_cm2": {"Lu": 5.44, "V": 1.81}, "method": "Learned potentials made this structure. NEP89 quenched the two films, and PET-MAD relaxed them, and then, with every mass set to 25 u, melted the middle of the stack at 5000 K, held it at 3200 K for 4.5 ps, cooled it to 1400 K in 9 ps and then to 100 K, and relaxed it. r²SCAN at 500 eV (PAW, Γ point, dipole correction) then relaxed it for up to 12 steps, towards 0.12 eV/Å. Atoms tagged 0 stayed where the potentials put them, and those tagged 2 moved as one body. The undoped stacks' and crystalline oxides' values were calculated beforehand in the DFT code, with the same PAW files. A threshold shift is the vacuum step of a blank, which is the same stack with a layer of HfO₂, less this stack's.", "check_against_measurements": "This method missed its check: for six elements, differences between mean shifts were 0.32 V off, where 0.25 was allowed and predicting no change gives 0.44. That supports a large change's direction, and not its size. The other quantities are unchecked. No measured shift was compared for Lu. No measured shift was compared for V.", "limits": "There is no silicon channel, gate metal or fixed charge, and the layer was put at the interface by hand. The potentials have no explicit long-range electrostatics. PET-MAD's energies favour large dipoles more than r²SCAN's do, so it probably exaggerates differences between layers. The slab's free faces can set its gap. The melt's height is fixed by an assumed volume for each oxide, which the added thickness mostly repeats.", "note": "This is one small glass. Its step scatters from glass to glass by 0.6 to 1.2 V, depending on the layer, so only the mean of many is a prediction. A state's shares are as the DFT code divides it among the atoms, and another division would give other shares.", "zero_of_the_shifts": "The blank only adds HfO₂ to HfO₂, which should shift nothing, yet its vacuum step lies 0.26 ± 0.05 V from that of the stack with no layer, for an unknown cause. So the zero of these shifts is unsure by about that much, and those from the blank were mostly more negative than the measured ones. This layer's mean shift is negative from the blank and positive from the stack with no layer, so the calculation doesn't show which way it moves a threshold.", "threshold_shift_of_all_cells_V": {"mean": -0.107, "standard_error": 0.081, "cells": 127, "mean_from_the_stack_with_no_layer": 0.166}, "r2SCAN": {"vacuum_step_hafnia_less_silica_eV": -0.617, "slab_gap_eV": 2.276, "highest_filled_state_shares": {"O": 0.94, "Si": 0.0, "Hf": 0.06, "V": 0.0, "Lu": 0.0}, "lowest_empty_state_shares": {"O": 0.28, "Si": 0.0, "Hf": 0.03, "V": 0.67, "Lu": 0.02}, "threshold_shift_V": -1.058, "largest_force_left_eV_per_angstrom": 0.293, "dopants": {"Lu": {"effective_coordination_number": 5.47, "oxygen_bond_angstrom": 2.21, "share_of_its_oxygens_on_Si": 0.59, "share_of_its_oxygens_on_Hf": 0.59}, "V": {"effective_coordination_number": 3.86, "oxygen_bond_angstrom": 1.704, "share_of_its_oxygens_on_Si": 0.0, "share_of_its_oxygens_on_Hf": 0.62}}, "Si_O_Si_bridges": 38, "oxygens_on_one_Si": 20, "O_O_bonds": 0}, "structure_from_the_learned_potentials": {"cell_angstrom": [10.5, 10.5, 29.0], "elements": "O O O Si O O O Si Si Si O O O O Si O O O O O O O O O O Si Si O O O Si Si O Si O O Si O O O Si Si Si O Si O O Si O O O O O O O O Si O Si O O Si Si O Si O Si Si O Si O O O Hf O O Hf O O Hf O O O Hf O O Hf Hf Hf O O Hf Hf O O O Hf Hf O O O O O O O Hf O Hf Hf Hf O O O O O O O Hf O O Hf O O Hf O Hf O O O Hf Hf O Hf O O O O O O O O Hf Hf O O O O V O O O O O Lu O Lu O O Lu O Lu O O Lu V Lu", "tags": "1001110110101101100000101001101011100010000010100111001000101100001101112212211111121222211122112122221221111212122211112211211111112121122221211111111111111111111111", "positions_angstrom": [[10.394, 10.01, 12.248], [8.244, 7.063, 5.097], [1.873, 1.411, 6.916], [5.906, 4.124, 11.642], [4.753, 5.077, 12.251], [2.191, 6.077, 10.086], [1.326, 9.439, 7.185], [7.711, 6.303, 10.845], [10.14, 2.824, 9.531], [7.905, 9.722, 8.392], [6.926, 0.702, 18.474], [9.821, 8.393, 6.375], [7.04, 9.718, 9.758], [6.87, 0.403, 14.731], [4.308, 3.884, 6.305], [5.817, 8.778, 15.004], [5.98, 2.802, 12.603], [9.495, 9.501, 8.722], [7.973, 9.884, 5.181], [5.726, 4.216, 5.582], [7.394, 2.097, 5.449], [3.8, 10.243, 7.41], [8.462, 6.221, 17.877], [7.485, 3.846, 7.498], [7.523, 6.002, 9.248], [7.238, 3.66, 5.886], [0.405, 1.994, 6.665], [0.967, 3.674, 9.803], [1.356, 5.266, 14.926], [1.698, 5.361, 7.652], [6.203, 9.014, 10.987], [2.68, 9.256, 8.033], [5.716, 3.53, 10.103], [3.088, 9.555, 11.067], [10.026, 1.72, 10.707], [7.784, 0.582, 7.511], [1.443, 4.853, 6.121], [3.001, 4.612, 5.611], [6.872, 5.382, 15.658], [8.394, 4.509, 5.107], [8.338, 4.94, 8.356], [3.43, 1.327, 7.306], [1.965, 6.646, 8.591], [0.536, 7.417, 8.648], [7.036, 9.869, 19.342], [4.382, 4.26, 7.909], [9.037, 3.995, 9.473], [0.031, 8.687, 7.778], [7.431, 8.528, 7.354], [2.362, 9.629, 9.594], [3.316, 3.745, 10.479], [2.96, 3.343, 14.05], [0.649, 3.451, 6.028], [0.347, 5.81, 5.318], [9.183, 6.769, 11.225], [4.195, 2.248, 6.218], [9.213, 5.822, 5.633], [9.158, 5.789, 7.26], [5.441, 5.497, 16.426], [9.852, 1.128, 5.785], [0.792, 7.833, 14.114], [6.94, 9.429, 13.954], [8.248, 0.815, 5.958], [3.086, 7.684, 7.972], [8.273, 8.459, 5.938], [10.147, 2.132, 8.061], [1.941, 4.562, 10.699], [4.332, 3.36, 9.276], [3.798, 1.894, 8.778], [9.992, 1.093, 12.219], [0.749, 1.636, 13.227], [3.027, 0.426, 11.928], [9.328, 0.997, 21.627], [5.405, 9.833, 22.328], [9.37, 6.236, 15.462], [4.131, 2.691, 23.526], [5.604, 6.154, 22.016], [0.99, 9.887, 15.992], [9.741, 7.888, 21.268], [3.656, 4.897, 19.505], [0.319, 2.795, 19.901], [10.356, 6.166, 19.712], [4.616, 9.118, 10.712], [3.024, 7.716, 23.272], [0.99, 7.191, 16.918], [1.236, 4.367, 21.833], [5.498, 2.621, 21.985], [7.958, 0.954, 23.164], [0.567, 6.363, 21.816], [9.004, 9.073, 16.829], [2.209, 0.926, 18.969], [0.824, 3.277, 14.408], [2.784, 4.37, 23.135], [3.585, 9.671, 23.721], [9.145, 3.902, 21.383], [0.204, 8.871, 18.927], [0.166, 2.565, 22.092], [1.099, 2.332, 18.115], [6.204, 8.102, 22.817], [7.053, 5.941, 23.513], [3.99, 4.274, 21.49], [6.519, 4.339, 21.609], [4.672, 9.671, 17.578], [8.918, 9.475, 23.126], [1.33, 8.311, 22.363], [8.563, 4.46, 16.576], [7.387, 2.82, 16.409], [5.067, 0.133, 15.836], [9.55, 4.332, 19.477], [8.179, 7.575, 22.687], [8.401, 9.58, 20.126], [9.327, 2.624, 23.645], [3.575, 0.132, 14.559], [1.653, 2.7, 23.698], [1.755, 6.125, 23.577], [1.308, 0.708, 22.157], [4.484, 1.625, 17.364], [8.724, 7.567, 19.405], [2.704, 3.666, 18.12], [2.242, 6.127, 20.352], [10.416, 9.804, 21.564], [4.058, 7.744, 21.614], [10.259, 3.927, 17.588], [6.366, 2.601, 18.196], [6.342, 0.011, 23.903], [4.836, 7.846, 18.737], [5.568, 9.596, 20.111], [9.406, 3.568, 14.856], [7.531, 6.872, 20.888], [4.056, 0.504, 19.146], [3.644, 3.21, 16.192], [1.658, 2.464, 16.036], [8.09, 4.267, 23.011], [3.348, 6.468, 18.118], [6.621, 0.892, 21.599], [3.061, 8.813, 19.282], [5.059, 2.201, 15.087], [6.852, 2.706, 23.494], [9.483, 6.0, 23.023], [4.008, 0.894, 21.65], [4.209, 5.982, 23.535], [1.738, 7.404, 18.873], [2.884, 1.09, 23.296], [5.056, 2.398, 19.772], [1.548, 4.761, 12.252], [6.982, 8.454, 18.45], [7.294, 4.962, 11.679], [0.485, 6.693, 15.394], [5.171, 4.28, 17.523], [8.196, 8.471, 14.114], [7.8, 3.835, 18.729], [8.648, 1.472, 12.928], [6.456, 9.755, 12.419], [1.677, 10.014, 13.819], [2.25, 8.509, 12.031], [4.131, 1.814, 13.139], [10.123, 0.913, 17.715], [5.205, 6.138, 19.861], [3.221, 5.417, 13.514], [4.174, 5.156, 15.463], [0.084, 7.962, 12.057], [6.624, 7.476, 11.141], [5.55, 6.98, 17.0], [7.391, 2.419, 14.249], [10.422, 9.804, 17.303], [7.551, 7.598, 16.105]]}, "structure_after_r2SCAN": {"cell_angstrom": [10.5, 10.5, 29.0], "elements": "O O O Si O O O Si Si Si O O O O Si O O O O O O O O O O Si Si O O O Si Si O Si O O Si O O O Si Si Si O Si O O Si O O O O O O O O Si O Si O O Si Si O Si O Si Si O Si O O O Hf O O Hf O O Hf O O O Hf O O Hf Hf Hf O O Hf Hf O O O Hf Hf O O O O O O O Hf O Hf Hf Hf O O O O O O O Hf O O Hf O O Hf O Hf O O O Hf Hf O Hf O O O O O O O O Hf Hf O O O O V O O O O O Lu O Lu O O Lu O Lu O O Lu V Lu", "tags": "1001110110101101100000101001101011100010000010100111001000101100001101112212211111121222211122112122221221111212122211112211211111112121122221211111111111111111111111", "positions_angstrom": [[10.671, 10.22, 12.232], [8.244, 7.063, 5.097], [1.873, 1.411, 6.916], [6.001, 4.297, 11.445], [4.873, 5.331, 11.932], [2.347, 6.04, 10.04], [1.326, 9.439, 7.185], [7.867, 6.399, 10.842], [10.219, 2.889, 9.474], [7.905, 9.722, 8.392], [7.196, 1.098, 18.036], [9.821, 8.393, 6.375], [7.014, 9.762, 9.714], [7.162, 0.794, 14.476], [4.308, 3.884, 6.305], [6.246, 9.142, 14.881], [6.063, 2.958, 12.352], [9.495, 9.501, 8.722], [7.973, 9.884, 5.181], [5.726, 4.216, 5.582], [7.394, 2.097, 5.449], [3.8, 10.243, 7.41], [8.735, 6.566, 17.628], [7.485, 3.846, 7.498], [7.607, 6.066, 9.261], [7.238, 3.66, 5.886], [0.405, 1.994, 6.665], [1.051, 3.757, 9.668], [1.663, 5.62, 14.77], [1.698, 5.361, 7.652], [6.248, 9.061, 10.964], [2.68, 9.256, 8.033], [5.786, 3.664, 9.937], [3.149, 9.504, 11.069], [10.241, 1.78, 10.618], [7.784, 0.582, 7.511], [1.443, 4.853, 6.121], [3.001, 4.612, 5.611], [7.158, 5.814, 15.331], [8.394, 4.509, 5.107], [8.338, 4.94, 8.356], [3.43, 1.327, 7.306], [1.965, 6.646, 8.591], [0.536, 7.417, 8.648], [7.339, 10.3, 18.953], [4.382, 4.26, 7.909], [9.079, 4.021, 9.466], [0.031, 8.687, 7.778], [7.431, 8.528, 7.354], [2.402, 9.596, 9.609], [3.368, 3.645, 10.551], [3.22, 3.745, 13.781], [0.649, 3.451, 6.028], [0.347, 5.81, 5.318], [9.334, 6.859, 11.246], [4.195, 2.248, 6.218], [9.213, 5.822, 5.633], [9.158, 5.789, 7.26], [5.709, 5.915, 16.066], [9.852, 1.128, 5.785], [1.052, 8.226, 14.242], [7.221, 9.823, 13.756], [8.248, 0.815, 5.958], [3.086, 7.684, 7.972], [8.273, 8.459, 5.938], [10.147, 2.132, 8.061], [2.012, 4.556, 10.646], [4.352, 3.358, 9.259], [3.798, 1.894, 8.778], [10.276, 1.287, 12.155], [1.054, 1.891, 13.065], [3.161, 0.438, 11.825], [9.652, 1.433, 21.265], [5.728, 10.269, 21.966], [9.619, 6.634, 15.172], [4.454, 3.127, 23.164], [5.927, 6.59, 21.653], [1.397, 10.253, 15.958], [10.046, 8.329, 20.931], [3.964, 5.33, 19.166], [0.613, 3.293, 19.538], [10.692, 6.633, 19.38], [4.665, 9.005, 10.717], [3.347, 8.152, 22.91], [1.161, 7.499, 16.896], [1.56, 4.803, 21.471], [5.821, 3.057, 21.623], [8.281, 1.39, 22.802], [0.89, 6.799, 21.453], [9.42, 9.321, 16.782], [2.454, 1.369, 18.616], [1.07, 3.662, 14.059], [3.107, 4.806, 22.773], [3.908, 10.107, 23.359], [9.461, 4.358, 21.017], [0.635, 9.482, 18.849], [0.489, 3.001, 21.73], [1.379, 2.804, 17.769], [6.527, 8.538, 22.455], [7.376, 6.377, 23.151], [4.314, 4.71, 21.128], [6.842, 4.775, 21.246], [4.944, 10.076, 17.296], [9.241, 9.911, 22.764], [1.653, 8.748, 22.001], [8.811, 4.806, 16.238], [7.591, 3.218, 16.048], [5.365, 0.562, 15.61], [9.819, 4.817, 19.11], [8.502, 8.012, 22.325], [8.708, 10.03, 19.73], [9.65, 3.06, 23.283], [3.859, 0.413, 14.375], [1.976, 3.136, 23.336], [2.078, 6.561, 23.214], [1.631, 1.144, 21.795], [4.738, 2.04, 17.064], [9.069, 8.028, 19.067], [2.981, 4.123, 17.779], [2.594, 6.581, 20.08], [10.739, 10.24, 21.202], [4.381, 8.18, 21.252], [10.546, 4.391, 17.221], [6.617, 3.009, 17.864], [6.665, 0.447, 23.541], [5.159, 8.282, 18.459], [5.909, 10.03, 19.769], [9.646, 3.969, 14.507], [7.848, 7.326, 20.511], [4.285, 0.902, 18.846], [3.895, 3.635, 15.853], [1.932, 2.87, 15.718], [8.414, 4.703, 22.649], [3.629, 6.972, 17.833], [6.944, 1.328, 21.237], [3.426, 9.332, 19.053], [5.268, 2.548, 14.772], [7.175, 3.142, 23.132], [9.806, 6.436, 22.661], [4.331, 1.33, 21.288], [4.532, 6.418, 23.172], [2.096, 7.915, 18.692], [3.207, 1.526, 22.934], [5.346, 2.846, 19.437], [1.562, 4.788, 12.181], [7.267, 8.862, 18.095], [7.44, 5.033, 11.642], [0.766, 6.975, 15.365], [5.432, 4.695, 17.149], [8.556, 8.909, 13.769], [8.112, 4.173, 18.354], [8.919, 1.705, 12.808], [6.546, 9.974, 12.278], [1.966, 10.216, 13.711], [2.402, 8.501, 12.139], [4.189, 2.067, 12.887], [10.344, 1.392, 17.385], [5.53, 6.534, 19.509], [3.371, 5.863, 13.184], [4.46, 5.608, 15.07], [-0.318, 8.224, 12.526], [6.813, 7.582, 11.217], [5.838, 7.356, 16.73], [7.599, 2.818, 13.931], [10.763, 10.275, 17.2], [7.856, 7.96, 15.983]]}, "run_times": ["melt and quench of 2 cells with the learned potential PET-MAD, 64 runs (166 atoms): 2,154 to 5,784 s each on 4 vCPUs (AMD EPYC, Intel Xeon).", "r²SCAN relaxation, 128 runs (166 atoms): 105 to 1,331 s each on 16 vCPUs (AMD EPYC, Intel Xeon).", "HSE06 single point, 4 runs (166 atoms): 448 to 877 s each on 16 vCPUs (AMD EPYC, Intel Xeon)."]}